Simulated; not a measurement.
{"step": "CH2CH* → CH2C* + H*", "face": "CoSi₂(111)", "about": "Part of a network of reactions for the thermal atomic layer deposition of CoSi2 on itself. The slab was cut from the crystal at rev-vdW-DF2's lattice (a = 5.349 Å), and is 10.7 Å thick, with its lowest 50% of atoms held and Si outermost. In rev-vdW-DF2 it had the lowest surface energy of 18 endings of 9 low-index faces that aren't polar, each in its smallest cell, at chemical potentials midway between those of the film's equilibria with its two neighbouring solids. In rev-vdW-DF2's tests of this slab with Cl, CO and an adatom, a finer k-mesh than the energies' moved an energy of adsorption by up to 0.02 eV (1.6%), a wider cell (where the site was the same) by 0.01 eV (1.2%), and more held layers by 0.09 eV (7.5%), where the percentages are of those energies' mean size.", "method": "Plane-wave PAW DFT in our DFT code. rev-vdW-DF2 made the structures and vibrations, from starts that learned potentials proposed, and r²SCAN+rVV10, optB88-vdW and RPBE are single points on those structures. optB88-vdW is close kin to rev-vdW-DF2, so their agreement shows little, and RPBE has no dispersion, so it binds large fragments too weakly. A star marks what is adsorbed. Each fragment is alone in its cell on a clean face, where a film that grows is crowded and rough. Energies are electronic, with no zero-point energy unless they say so. The slab is Co36Si72, with its lowest 54 atoms held, in a cell of 1.12 nm² by 27.5 Å, with a dipole correction. Its k-mesh is 2×2 shifted for structures and 3×3 shifted for energies, which are extrapolated from a Gaussian smearing of 0.2 eV. Each energy had a search for lower electronic states. rev-vdW-DF2's also tested for a magnet, and the other methods have spin only where it found one. Wavenumbers are with the slab held still, so by the reduced mass the stretch of a bond to one of its atoms is too low, by up to about half where that atom is much the lighter. Reactants and products are each at their lowest found, and apart, from runs that aren't among those timed here. Atoms count as bonded within 1.22 times the sum of their covalent radii plus 0.1 Å, and hollows of different stacking aren't told apart.", "search": "The learned potential PET-MAD began 18 scans and 40 guesses with the bonds half made, and refined the lowest, which it also tried at 24 other places. Another learned potential climbed from 32 copies of the lowest tops. DFT tried 1 of the lowest paths, and a lower one may exist. Moves between sites and conformers are taken to be faster than the step. One calculator jumped between all these structures, which is the likely cause of any warning on its trajectory's energy.", "known_errors": ["Against 15 barriers of small molecules on Ru, Rh, Ir and NiAl, derived from measurements (three are those of functionals that match molecular beams, one of them RPBE), the mean absolute error was 0.41 eV (46% of the mean size) in rev-vdW-DF2, 0.50 (55%) in r²SCAN+rVV10, 0.35 (39%) in optB88-vdW and 0.16 (18%) in RPBE. On average rev-vdW-DF2 put the 7 from the gas 0.56 eV (77%) too low, the 5 splittings on the surface 0.29 eV (31%) too low and the 3 recombinations 0.28 eV (22%) too high. In rev-vdW-DF2, 29 differences between them of over 0.2 eV (0.87 on average) were 58% off, and 86% had the right sign. So rev-vdW-DF2 missed our pass mark (0.2 eV and 25%, with differences under 50% off and 85% right in sign). RPBE met it. Trends between faces are barely tested. No measured case had a halogen, a precursor or a large ligand, or was on Mo or a silicide.", "A random 162 steps were searched again on PET-MAD alone, about three times as hard and from another seed. In rev-vdW-DF2 its top was over 0.1 eV lower (about 14% of a typical barrier) in 24, and that much higher in 11. Only 10 of the lower ones were converged saddles that lead to the products, and those were at most 0.5 eV lower.", "As a test of the program alone, VASP made r²SCAN+rVV10 single points on the same structures for 1099 steps of smaller fragments without spin. Its barriers differed from our DFT code's by a mean 0.004 eV (0.6% of their mean size), and by at most 0.03."], "outcome": "The top is a saddle that was converged on DFT's forces, with a negative curvature along its mode. DFT relaxations from its two sides gave the structures before and after it. Those could stop at 0.05 eV/Å, so either may be a shelf and no true minimum.", "top_above_the_reactants_eV": {"rev-vdW-DF2": 1.2, "r²SCAN+rVV10": 1.29, "optB88-vdW": 1.17, "RPBE": 1.1, "range": "0.19 eV, 16% of their mean size (0.12 eV without RPBE)"}, "reaction_energy_eV": {"rev-vdW-DF2": 0.71, "r²SCAN+rVV10": 0.79, "optB88-vdW": 0.66, "RPBE": 0.6, "range": "0.19 eV, 28% of their mean size (0.13 eV without RPBE)", "signs": "agree"}, "rates": {"about": "By transition-state theory, at kT/h over the highest in free energy of the top and the two sides, with no tunnelling, diffusion or count of equivalent paths. Where two fragments meet, a constant is per site, and is to be multiplied by both coverages. The adsorbate's atoms vibrate harmonically on a rigid slab, with imaginary modes and those under 50 cm⁻¹ raised to that, which understates the entropy of what is loosely bound.", "°C": [200, 300, 400], "forward": {"rev-vdW-DF2_zero_point_change_to_the_top_eV": -0.17, "rev-vdW-DF2_prefactor_over_the_top_at_300_°C_per_s": "3.4e+13", "log10_rate_constant_per_s": {"rev-vdW-DF2": [2.4, 4.4, 5.9], "r²SCAN+rVV10": [1.4, 3.6, 5.2], "optB88-vdW": [2.7, 4.7, 6.1], "RPBE": [3.5, 5.3, 6.6], "range": [2.1, 1.7, 1.4], "range_without_RPBE": [1.3, 1.1, 0.9]}}, "backward": {"rev-vdW-DF2_zero_point_change_to_the_top_eV": -0.02, "rev-vdW-DF2_prefactor_over_the_top_at_300_°C_per_s": "6.5e+12", "log10_rate_constant_per_s": {"rev-vdW-DF2": [7.7, 8.6, 9.3], "r²SCAN+rVV10": [7.6, 8.5, 9.2], "optB88-vdW": [7.5, 8.4, 9.1], "RPBE": [7.7, 8.6, 9.3], "range": [0.2, 0.2, 0.2], "range_without_RPBE": [0.2, 0.2, 0.2]}}}, "in_rev-vdW-DF2": {"apart": {"CH2CH*": "C to 1 Co and 1 Si (×2)", "CH2C*": "C to 1 Co and 1 Si", "H*": "H to 1 Co and 1 Si"}, "along_the_path": {"before": {"eV_against_the_top_on_the_structures_mesh": -1.22, "parting_C1–H2_Å": 1.1, "bonded": "C to 1 Co and 1 Si (×2)"}, "top": {"eV_against_the_top_on_the_structures_mesh": 0.0, "parting_C1–H2_Å": 1.64, "bonded": "C to 1 Co and 1 Si; H to 1 Co and 1 Si"}, "after": {"eV_against_the_top_on_the_structures_mesh": -0.04, "parting_C1–H2_Å": 2.02, "bonded": "C to 1 Co and 1 Si; H to 1 Co and 1 Si"}}, "at_the_top": {"bonds_to_the_slab_Å": {"C1–Si(s)": [1.83], "C1–Co(s)": [2.01], "H2–Co(s)": [1.55], "H2–Si(s)": [1.83]}, "own_bonds_Å": {"C1–C3": 1.33, "C3–H4": 1.09, "C3–H5": 1.09}, "bader_charge_e": -1.01, "bader_charges_e": {"C1": -0.91, "H2": -0.17, "C3": -0.01, "H4": 0.05, "H5": 0.04}, "work_function_eV": {"clean": 5.15, "with_it": 4.81}, "d_band_centre_of_the_bonded_atoms_when_clean_eV": -1.26, "largest_move_of_a_slab_atom_Å": 0.27, "wavenumbers_cm-1": "577i 82 190 348 371 474 585 617 872 1003 1379 1579 1713 3007 3083", "structure_Å": "C1 0.00 0.00 1.30; H2 0.79 1.39 0.96; C3 0.32 -0.13 2.59; H4 -0.33 -0.68 3.28; H5 1.24 0.28 3.02; Co(s) 0.79 0.67 -0.42; Si(s) -1.26 -0.52 0.09; Si(s) 0.76 2.96 0.00"}}, "run_times": ["a search for a fragment's poses with the learned potential PET-MAD (113 atoms): 248 s on 16 vCPUs (AMD EPYC).", "a search for a step's saddles with the learned potential PET-MAD (113 atoms): 1,792 s on 16 vCPUs (AMD EPYC).", "rev-vdW-DF2 search for a saddle and its ends in our DFT code, with the learned potential PET-MAD choosing the steps (113 atoms): 631 s on 16 vCPUs (AMD EPYC).", "rev-vdW-DF2 relaxation of a slab in our DFT code (108 atoms): 32 s on 16 vCPUs (AMD EPYC).", "rev-vdW-DF2 single point on a slab in our DFT code, with a search for lower electronic states, 3 runs (108 to 113 atoms): 19 to 510 s each on 16 vCPUs (AMD EPYC).", "r²SCAN+rVV10 single point on a slab in our DFT code, with a search for lower electronic states, 2 runs (108 to 113 atoms): 115 to 249 s each on 16 vCPUs (AMD EPYC).", "optB88-vdW single point on a slab in our DFT code, with a search for lower electronic states, 2 runs (108 to 113 atoms): 45 to 131 s each on 16 vCPUs (AMD EPYC, Intel Xeon).", "RPBE single point on a slab in our DFT code, with a search for lower electronic states, 2 runs (108 to 113 atoms): 34 to 61 s each on 16 vCPUs (AMD EPYC).", "searches for saddles and their ends with a learned potential, and not DFT (113 atoms): 20 s on one shared H100.", "rev-vdW-DF2 force constants of an adsorbate by finite differences in our DFT code (113 atoms): 630 s on 16 vCPUs (AMD EPYC)."]}